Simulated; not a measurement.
{"formula": "KScCu2P2", "space_group": "P-3m1", "property": "band gap", "method": {"name": "HSE06, without phonons or spin–orbit coupling", "program": "dft", "known_error": "In our tests HSE06 closed several narrow gaps, of up to 0.3 eV, and an optical one of 0.75 eV. A zero can also be false where the real crystal has a lower symmetry."}, "structure": {"cell": {"a": 3.927, "c": 8.455}, "sites": [["K", "1a", 0, 0, 0], ["Sc", "1b", 0, 0, 0.5], ["Cu", "2d", "1/3", "2/3", 0.2989], ["P", "2d", "1/3", "2/3", 0.697]], "relaxed_in": "r²SCAN", "starting_structure": "a calculated one from the Alexandria database"}, "values": {"band_gap_eV": 0.0}, "ground_state": {"method": "r²SCAN", "program": "dft", "energy_above_hull_meV_per_atom": 0, "band_gap_eV": 0.0, "magnetic_order": "none"}, "notes_on_the_results": {"notes": ["The valence and conduction bands overlap, by at least 0.33 eV."]}, "run_times": {"this_property": ["HSE06 single point with band energies (6 atoms, 196 k-points, bands at 5 k-points): 19 s on 16 vCPUs (Intel Xeon)."]}}